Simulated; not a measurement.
{"formula": "Ti6IrIn", "space_group": "Pm-3", "property": "plasma frequency and Fermi velocity", "method": {"name": "r²SCAN", "program": "The DFT code and BoltzTraP2 26.3.1", "known_error": "In our tests on 28 metals, its plasma frequencies missed the measured ones by 13% in the median and were mostly too high, most of all in the magnets Fe and FeSn, at 1.7 and 2.6 times the measured."}, "notes": ["BoltzTraP2 interpolated the bands from 980 irreducible k-points. The sums over the Fermi surface are at 300 K, without spin–orbit coupling. The plasma frequency is Drude's, unscreened. All electrons are taken to have one mean free path λ, which isn't calculated. Correlations that make electrons heavier are left out.", "These are the figures of the magnetic order that is given, and can change much with that order."], "caution": "The crystal's structure or ground state is in some doubt; see the notes after the results.", "structure": {"cell": {"a": 5.112}, "sites": [["Ti", "6f", 0.2361, 0, 0.5], ["Ir", "1a", 0, 0, 0], ["In", "1b", 0.5, 0.5, 0.5]], "relaxed_in": "r²SCAN", "starting_structure": "a calculated one from the Open Quantum Materials Database"}, "values": {"plasma_frequency_eV": 1.94, "rms_fermi_velocity_1e5_m_per_s": 1.38, "resistivity_times_mean_free_path_1e-16_ohm_m2": 19.9}, "ground_state": {"method": "r²SCAN", "program": "dft", "energy_above_hull_meV_per_atom": 43, "magnetic_order": "antiferromagnetic"}, "notes_on_the_results": {"notes": ["On their own k-mesh, these sums have 1.26 states per eV and atom at the Fermi level.", "The remaining notes are on the crystal's structure and ground state.", "DFT often gives a metal weak moments that the real one lacks, so this one's may not be real.", "In its magnetic order, a distortion strains the crystal by up to 0.5% and shifts atoms by up to 0.01 Å, which is averaged out in the structure that is given."]}, "run_times": {"this_property": ["r²SCAN single point with band energies, 8 runs (16 atoms, 7×7×7 k-mesh, spin-polarised): from 39 s (bands at 56 k-points) to 97 s (bands at 320 k-points) on 16 vCPUs (AMD EPYC), summing to 9.9 min.", "BoltzTraP2, band interpolation and Boltzmann transport, 4 runs (16 atoms, 24 bands): from 7 s (56 irreducible k-points) to 13 s (980 irreducible k-points) on 4 vCPUs (AMD EPYC), summing to 36 s.", "Together these used 2.7 vCPU-hours."]}}